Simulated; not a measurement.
{"formula": "BaAl2Ge2", "space_group": "I4/mmm", "property": "band gap", "method": {"name": "HSE06, without phonons or spin–orbit coupling", "program": "dft", "known_error": "In our tests HSE06 closed several narrow gaps, of up to 0.3 eV, and an optical one of 0.75 eV. A zero can also be false where the real crystal has a lower symmetry."}, "notes": ["The remaining notes are on the crystal's structure and ground state.", "A crystal with this formula and space group has been made, but this one began from another, predicted structure, and needn't have the same arrangement of atoms."], "structure": {"cell": {"a": 4.768, "c": 10.244}, "sites": [["Ba", "2a", 0, 0, 0], ["Al", "4e", 0, 0, 0.3682], ["Ge", "4d", 0, 0.5, 0.25]], "relaxed_in": "r²SCAN", "starting_structure": "a calculated one from the Alexandria database"}, "values": {"band_gap_eV": 0.0}, "ground_state": {"method": "r²SCAN", "program": "dft", "energy_above_hull_meV_per_atom": 106, "band_gap_eV": 0.0, "magnetic_order": "none"}, "notes_on_the_results": {"notes": ["The remaining notes are on the crystal's structure and ground state.", "The crystal lies 106 meV per atom above another structure of this formula, a measured one (COD 1532737) in space group Pnma."]}, "run_times": {"this_property": ["HSE06 single point with band energies (5 atoms, 147 k-points, bands at 5 k-points): 10 s on 16 vCPUs (AMD EPYC)."]}}